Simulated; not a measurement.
{"defect": "a dangling bond on Ga, backed by three N", "passivant": "Cl", "place": "0.6 Å into the GaN from interface 1, the Ga face, (0001), of GaN under SiO₂", "stack": "SiO₂ on the polar faces of GaN", "series": ["one dangling bond's passivants (at H156, a dangling bond on Ga, backed by three N) in a stack of SiO₂ on the polar faces of GaN, by the passivant", "Cl on the dangling bonds in a stack of SiO₂ on the polar faces of GaN"], "model": "The clean cell has 266 atoms and is 11.5 × 11.5 Å in the plane. It repeats 12 Å of GaN and 13 Å of amorphous SiO₂, with no vacuum. In the plane the GaN has r²SCAN's lattice constant (a = 3.184 Å). The film is one small, fully bonded network of about 2.3 g/cm³, which stands in for the glass. Interface 1 has 12 Ga–O bonds to the film. Interface 2 has seven N–Si and four N–Ga bonds to the film, with four Ga atoms in the film beside it. Both faces' bonding was chosen by counting electrons, to fill every bond and to offset the crystal's polarisation. The cell has one threefold Ga atom and three threefold O atoms. The cell is one of 48 networks that were annealed by switching bonds under a model of springs, with six H atoms on chosen sorts of site. The learned potential PET-MAD relaxed the lowest, and r²SCAN chose among eight for a low energy, a clean gap, a small field in the channel and a usual density. The cell was aged until 47 anneals and pushes with PET-MAD proposed nothing that r²SCAN put 0.01 eV lower. r²SCAN then relaxed its atoms and its period. A real interface has many local structures, and this is only one.", "method": "Plane-wave PAW DFT in our DFT code, with waves that fade out about a cutoff of 510 eV and end at 561, the one k-point (¼, ¼, ¼) and 0.01 eV of Gaussian smearing. The meta-GGA r²SCAN and the screened hybrid HSE06 each relaxed all the atoms, at a fixed lattice. The learned potential PET-MAD, which knows no charge, relaxed 12 starts of the bare defect and 80 with the passivant, and proposed their forms. Rough neutral single points, and then the relaxed states' orbitals, suggested which charges could be stable with the Fermi level between about -1.0 and 4.8 eV on HSE06's scale below. No charge past ±4 was tried, nor past ±2 in a cell that differs from the clean one only by an O atom or an added H. r²SCAN relaxed the likeliest forms, and any that were built by rule, with the charge +1, 0 or −1 when bare and +4, +3, +2, +1, 0, −1 or −2 with the passivant. In each charge that the passivated one held, it also relaxed any new form among the lowest two that another learned potential found from those forms and 32 or more distortions. For the passivated defect that search had two rounds, whose starts and forms are counted together, repeats included. The second had more and other distortions, and handed up to twice as many forms to r²SCAN. HSE06 relaxed the lowest of them, and further starts. Each charge's lowest state was then solved again with a free spin and a search for lower electronic states. A charge counts only if it stays at the defect, and its periodic images are removed by this study's own solution of Komsa and Pasquarello's model for layered dielectrics. The single points are only of the charges that HSE06 holds. So small a cell can't show a shallow level. A layer's band edges are calculated apart, in the same functional on a k-mesh, and lined up by the potential at its inner atoms. They are the bulk material's, and lack a thin layer's confinement, though a monolayer's are those of the lone sheet. A crystal's have r²SCAN's shift from spin–orbit coupling, which nothing else has, and a glass's lie in the tails of its bands. No energy has vibrations or temperature.", "known_errors": "Against 10 measured activation energies of H₂'s reaction with dangling bonds and of the H's loss, with zero-point terms, HSE06 was 0.35 eV off on average (16% of their size). That missed our marks, but beat predicting no change between like cases. The others' mean misses were: HISS 0.36 eV (17%), r²SCAN 0.39 eV (18%). At the Si and Ge of a channel, its barriers counted from H₂ in the gas were on average 0.33 eV too low (21%), and its energies to free an H atom 0.48 eV too high (18%). Some of the measured barriers count from H₂ dissolved in the oxide, which could move that first error by 0.1 eV (6%) either way. Those are all in Si, SiGe, SiC or SiO₂, and no other material's, passivant's or step's energy was checked. r²SCAN's anharmonic X–H stretches were on average 2.6% from 12 measured ones, some of them on free surfaces. That failed our check, as it did no better between like cases than predicting no change. Against 10 measured levels of dangling bonds at Si and SiC under SiO₂, HSE06 was 0.58 eV off on average (28% of the gap). That failed our check, as it did no better between like cases than predicting no change. On Si its +1/0 levels were on average 0.31 eV too low (28%), and its 0/−1 levels 0.13 eV too high (12%). On SiC those of a C adatom over a second-layer C, which may not be the measured centre, were 2.01 eV too high (62%). On the hollow site, which was tried afterwards, its +1/0 level was 0.43 eV too low (13%), and its 0/−1 level 0.92 eV too high (28%). Against 46 measured levels of main-group defects in bulk crystals, placed in the middle of such stacks' channels, HSE06 gave a value for 43, and was 0.13 eV off on average (7% of the gap). That missed our marks, but beat predicting no change between like cases. Against 24 measured levels of transition metals placed likewise, HSE06 was 0.18 eV off on average (13% of the gap). That passed our check. Against 9 measured levels in insulators, which are less surely assigned, HSE06 gave a value for 7, and was 0.54 eV off on average (8% of the insulator's calculated gap), mostly too low. That missed our marks, but beat predicting no change between like cases. Against 36 measured valence offsets at insulators, HSE06 was 0.73 eV off on average (36% of their size), mostly too low. That missed our marks, but beat predicting no change between like cases. HSE06's isotropic hyperfine couplings were a median of 22% from 9 measured ones. That missed our marks, but beat predicting no change between like cases. This stack's HSE06 barrier for holes from GaN into amorphous SiO₂, at its (0001) face, is 1.16 eV (53%) under the median of 4 laboratories' measurements, which span 1.4 eV. This stack's HSE06 barrier for holes from GaN into amorphous SiO₂, at its (000-1) face, is 1.60 eV (60%) under the median of 2 laboratories' measurements, which span 1.1 eV. This stack's HSE06 barrier for electrons from GaN into amorphous SiO₂, at its (0001) face, is 0.31 eV (11%) over one laboratory's measurement. This stack's HSE06 barrier for electrons from GaN into amorphous SiO₂, at its (000-1) face, is 1.10 eV (52%) over one laboratory's measurement. A 4×4 k-mesh moved r²SCAN's formation energies of seven defects by up to 0.03 eV (about 1%) in a stack on Si that is 12 Å wide, and a Si vacancy's by 0.18 eV (about 5%) in one of 11 Å. The search for forms had one round unless the method says two, and it can miss a lower one, above all in a glass. After one round, a harder search put some charge over 0.1 eV lower in r²SCAN in 18 of 70 random defects, by 0.55 eV on average (19% of those formation energies) and up to 1.3. After two, a third round did so in 8 of 50 others, by 0.47 eV on average (23% of those formation energies) and up to 1.0. A state with fewer than two unpaired electrons had our DFT code's light search for lower electronic states, and its standard one lowered none of 180 such states. In 139 defects, VASP's r²SCAN levels on the same structures differed by 0.02 eV on average (0.8% of the first layer's HSE06 gap). In 73 cases drawn at random, a wider search from another seed found a passivated form over 0.1 eV lower in r²SCAN for 21, by up to 3.44 eV (74% of its binding energy). In 69 cases, VASP's r²SCAN binding energy on the same structures differed by 0.03 eV on average (0.5%).", "notes": ["The stack was built round an H atom at this site, so a larger passivant may have less room than one that was there as the insulator grew.", "In each charge the search preferred forms in which the passivant stays as a cap on that atom. One with other bonds can be lower.", "In HSE06 the passivant isn't only a cap, as it also bonds to other atoms: in charge +2, N122; in charge +1, Ga136. Such a charge's energies aren't those of one bond.", "In HSE06's charge 0 the passivant has left the defect's own atoms, and bonds to Ga136 and Ga137.", "In HSE06's charge −1 the passivant has left the defect's own atoms, and bonds to Ga136 and Ga137.", "In HSE06's charge −2 the passivant has left the defect's own atoms, and bonds to Ga136.", "Where a charge has rebonded, that goes into its binding and reaction energies too.", "At a level outside the gap of GaN, one of the two charges would in time give its carrier to those bands. It stays at the defect here, since this thin cell's gap is wider or its own atoms hold it.", "With the passivant: In HSE06's charge 0, −1 and −2 every held start rebonded, so that the defect left the site at which it was made, or spread into the glass. A level to a charge that stayed includes that rearrangement, which needn't be undone when the carrier returns.", "With the passivant: In charge −2 it lies 0.4 Å into the amorphous SiO₂ from interface 1, the Ga face, (0001), of GaN under SiO₂."], "conventions": "Edges, levels and orbitals count from each functional's own valence edge of GaN, where that layer comes nearest to the bare defect. A built-in field makes that edge vary with depth, which moves any energy that changes the charge. A binding energy is what it takes to remove the passivant, and a reaction energy is negative where passivation gives energy off. An energy at an edge or at mid-gap has the Fermi level there in GaN, and each defect in its lowest held charge. Atoms keep their numbers in the clean stack, added ones follow those, and z runs across the layers. Each near atom is at its periodic image nearest the defect, so a bond may cross the cell's edge. An IAO charge is an atom's charge in our DFT code's intrinsic atomic orbitals.", "band_edges_eV": {"HSE06": {"GaN": {"valence": 0.0, "conduction": 3.21}, "amorphous SiO₂": {"valence": -1.03, "conduction": 6.44}}, "HISS": {"GaN": {"valence": 0.0, "conduction": 4.06}, "amorphous SiO₂": {"valence": -1.33, "conduction": 7.21}}, "TASK": {"GaN": {"valence": 0.0, "conduction": 3.11}, "amorphous SiO₂": {"valence": -0.92, "conduction": 7.58}}, "r²SCAN": {"GaN": {"valence": 0.0, "conduction": 2.36}, "amorphous SiO₂": {"valence": -0.76, "conduction": 5.6}}, "G₀W₀ from HSE06, in the bulk crystal, on HSE06's scale, with no like correction to the defect's levels": {"known_error": "G₀W₀'s edges aren't shown to be better than the hybrids'. It has no vertex terms or vibrations, its gap of Si is 1.41 eV, or 26% over the 1.12 measured at room temperature, and a start from r²SCAN made seven crystals' gaps 6 to 15% narrower.", "GaN": {"valence": -0.8, "conduction": 3.11}}}, "binding_energy_eV": {"against a free Cl atom": {"with both in charge +1": {"HSE06": 0.76, "HISS": 0.86, "r²SCAN": 1.17}, "with both in charge 0": {"HSE06": 3.75, "HISS": 3.88, "r²SCAN": 3.91}, "with both in charge −1": {"HSE06": 3.79, "HISS": 4.02, "r²SCAN": 4.0}, "at the valence edge": {"HSE06": 0.82, "HISS": 0.98, "r²SCAN": 1.68}, "at mid-gap": {"HSE06": 2.43, "HISS": 2.5, "r²SCAN": 2.86}, "at the conduction edge": {"HSE06": 3.75, "HISS": 3.89, "r²SCAN": 3.91}}}, "reaction_energy_at_mid-gap_eV": {"exchanging atoms with Cl₂ molecules": {"HSE06": -1.12, "HISS": -1.29, "r²SCAN": -1.56}, "from HCl, giving off 1/2 H₂": {"HSE06": -0.14, "HISS": -0.27, "r²SCAN": -0.6}}, "effect on the gap of GaN": {"bare, it has a deep level in the gap; with the passivant, it is neutral across the gap": ["HSE06", "r²SCAN"], "bare, it has a deep level in the gap; with the passivant, it has a deep level in the gap, with a charge that has rebonded": ["HISS", "TASK"]}, "lowest_held_charges_as_the_Fermi_level_rises_through_that_gap": {"bare": {"HSE06": ["+1", "0"], "HISS": ["+1", "0"], "TASK": ["+1", "0"], "r²SCAN": ["+1", "0"]}, "passivated": {"HSE06": ["0"], "HISS": ["+2", "+1", "0", "−1"], "TASK": ["0", "−1"], "r²SCAN": ["0"]}}, "charge_transition_levels_eV": {"bare": {"+1/0": {"HSE06": 2.93, "HISS": 3.41, "TASK": 2.37, "r²SCAN": 2.23}, "0/−1": {"HSE06": 3.57, "HISS": 4.19, "TASK": 3.29, "r²SCAN": 2.9}}, "passivated": {"+2/+1, which are never the lowest together in HSE06": {"HSE06": -0.02, "HISS": 0.13, "TASK": -0.88, "r²SCAN": -0.74}, "+2/0": {"HSE06": -0.05, "HISS": 0.26, "TASK": -0.81, "r²SCAN": -0.63}, "+1/0, which are never the lowest together in HSE06": {"HSE06": -0.07, "HISS": 0.39, "TASK": -0.74, "r²SCAN": -0.51}, "0/−1": {"HSE06": 3.53, "HISS": 4.05, "TASK": 2.91, "r²SCAN": 2.82}, "−1/−2": {"HSE06": 4.23, "HISS": 4.89, "TASK": 3.91, "r²SCAN": 3.48}}}, "agreement_of_the_functionals": {"spread_of_the_binding_energy_at_mid-gap": "0.43 eV, or 18% of HSE06's binding energy", "all_give_the_reaction_with_the_elements_one_sign": true}, "bare_at_mid-gap_in_HSE06": [{"charge": "+1", "net_spin_moment_mu_B": 0, "atoms": [{"atom": "Ga138", "bonds_angstrom": {"N124": 1.868, "N125": 1.871, "N122": 1.89}, "bond_angles_degrees": [114.3, 116.5, 123.2], "iao_charge": 0.96, "iao_charge_in_the_clean_stack": 0.66}], "largest_move_of_a_host_atom_angstrom": {"within 5 Å": 0.4, "beyond": 0.11}, "included_correction_for_periodic_images_eV": 0.11}], "passivated_in_HSE06": [{"charge": "+2", "net_spin_moment_mu_B": 0, "atoms": [{"atom": "Cl267", "bonds_angstrom": {"N122": 1.806, "Ga138": 2.37}, "bond_angles_degrees": [56.2], "iao_charge": 0.31}, {"atom": "Ga138", "bonds_angstrom": {"N124": 1.849, "N125": 1.853, "N122": 2.029, "Cl267": 2.37}, "bond_angles_degrees": [47.7, 105.6, 118.2, 118.3, 119.5, 123.1], "iao_charge": 0.88, "iao_charge_in_the_clean_stack": 0.66}, {"atom": "Ga107", "bonds_angstrom": {"N103": 1.865, "N91": 1.866, "N93": 1.879}, "bond_angles_degrees": [118.6, 118.8, 121.2], "iao_charge": 0.89, "iao_charge_in_the_clean_stack": 0.86}, {"atom": "N122", "bonds_angstrom": {"Cl267": 1.806, "Ga148": 2.006, "Ga138": 2.029, "Ga136": 2.04}, "bond_angles_degrees": [76.1, 94.1, 112.3, 113.9, 121.3, 124.0], "iao_charge": -0.68, "iao_charge_in_the_clean_stack": -0.83}], "new_bonds_angstrom": {"N122–Cl267": 1.81, "Ga138–Cl267": 2.37}, "broken_bonds_angstrom": {"Ga107–N122": 3.2}, "largest_move_of_a_host_atom_angstrom": {"within 5 Å": 0.6, "beyond": 0.13}, "localised_orbitals": [{"eV": 2.63, "spin": "both", "filling": 0.0, "share_on_the_near_atoms": 0.59, "largest_shares": {"Cl267": 0.19, "N122": 0.18, "Ga107": 0.09, "Ga138": 0.05}}], "included_correction_for_periodic_images_eV": 0.36}, {"charge": "+1", "net_spin_moment_mu_B": 1, "atoms": [{"atom": "Cl267", "bonds_angstrom": {"Ga136": 2.225, "Ga138": 2.594}, "bond_angles_degrees": [98.9], "iao_charge": -0.09}, {"atom": "Ga138", "bonds_angstrom": {"N124": 1.872, "N125": 1.88, "N122": 1.886, "Cl267": 2.594}, "bond_angles_degrees": [72.4, 100.2, 108.0, 114.1, 119.8, 137.6], "iao_charge": 0.91, "iao_charge_in_the_clean_stack": 0.66}, {"atom": "N122", "bonds_angstrom": {"Ga138": 1.886, "Ga148": 1.915, "Ga107": 1.958}, "bond_angles_degrees": [106.8, 117.4, 122.0], "iao_charge": -0.62, "iao_charge_in_the_clean_stack": -0.83}, {"atom": "Ga136", "bonds_angstrom": {"N129": 1.903, "N121": 1.921, "O153": 1.965, "Cl267": 2.225}, "bond_angles_degrees": [84.1, 98.9, 104.7, 115.1, 116.0, 136.6], "iao_charge": 0.88, "iao_charge_in_the_clean_stack": 0.96}], "new_bonds_angstrom": {"Ga136–Cl267": 2.23, "Ga138–Cl267": 2.59}, "broken_bonds_angstrom": {"N122–Ga136": 2.88}, "largest_move_of_a_host_atom_angstrom": {"within 5 Å": 0.49, "beyond": 0.17}, "hirshfeld_spins": {"N122": 0.69}, "hyperfine_couplings_MHz": [{"atom": "Ga138", "isotope": "Ga-69", "isotropic": -113.0, "principal_values": [-116.7, -112.4, -109.9]}, {"atom": "N122", "isotope": "N-14", "isotropic": 33.7, "principal_values": [-3.5, -3.4, 108.0]}, {"atom": "Ga107", "isotope": "Ga-69", "isotropic": -91.4, "principal_values": [-97.7, -95.6, -80.9]}, {"atom": "Cl267", "isotope": "Cl-35", "isotropic": 5.7, "principal_values": [-12.8, -12.4, 42.4]}], "localised_orbitals": [{"eV": 1.33, "spin": "down", "filling": 0.0, "share_on_the_near_atoms": 0.82, "largest_shares": {"N122": 0.62}}, {"eV": 4.16, "spin": "up", "filling": 0.0, "share_on_the_near_atoms": 0.47, "largest_shares": {"Ga138": 0.17, "Ga137": 0.05, "Cl267": 0.05, "N125": 0.05}}], "included_correction_for_periodic_images_eV": 0.11}, {"charge": "0", "net_spin_moment_mu_B": 0, "atoms": [{"atom": "Cl267", "bonds_angstrom": {"Ga136": 2.262, "Ga137": 2.594}, "bond_angles_degrees": [78.7], "iao_charge": -0.15}, {"atom": "Ga138", "bonds_angstrom": {"N124": 1.87, "N125": 1.878, "N122": 1.883}, "bond_angles_degrees": [114.5, 116.4, 119.4], "iao_charge": 0.95, "iao_charge_in_the_clean_stack": 0.66}, {"atom": "Ga136", "bonds_angstrom": {"N129": 1.915, "N121": 1.947, "N122": 1.995, "Cl267": 2.262}, "bond_angles_degrees": [85.8, 93.0, 105.1, 111.3, 115.6, 145.2], "iao_charge": 0.84, "iao_charge_in_the_clean_stack": 0.96}, {"atom": "O153", "bonds_angstrom": {"Si185": 1.63, "Ga150": 1.843}, "bond_angles_degrees": [117.8], "iao_charge": -0.86, "iao_charge_in_the_clean_stack": -0.81}], "new_bonds_angstrom": {"Ga136–Cl267": 2.26, "Ga137–Cl267": 2.59}, "broken_bonds_angstrom": {"Ga136–O153": 2.77}, "largest_move_of_a_host_atom_angstrom": {"within 5 Å": 0.53, "beyond": 0.38}, "localised_orbitals": [{"eV": 4.6, "spin": "both", "filling": 0.0, "share_on_the_near_atoms": 0.55, "largest_shares": {"Ga138": 0.26, "Ga144": 0.1, "N125": 0.06, "N122": 0.04}}], "included_correction_for_periodic_images_eV": 0.0, "near_atoms_angstrom": {"Ga138": [0.42, 1.08, -1.06], "Cl267": [-0.42, -1.08, 1.06], "N122": [-1.37, 0.59, -1.36], "Ga136": [-1.7, -1.29, -0.79], "N124": [1.72, -0.19, -1.51], "Ga137": [1.33, -1.88, -0.68], "O151": [2.66, -0.73, 0.78], "N121": [-0.38, -2.59, -1.38], "O266": [1.28, 0.15, 2.9], "N125": [0.95, 2.86, -1.34], "Ga148": [-2.67, 1.96, -0.87], "Ga140": [3.46, 0.2, -0.7], "O226": [-1.3, 0.59, 3.35], "Ga107": [-1.34, 0.57, -3.37], "Ga109": [1.78, -0.21, -3.42], "N129": [-3.44, -1.72, -1.47], "N93": [0.45, 1.11, -3.95], "Ga141": [-0.41, 4.11, -0.68], "Ga143": [2.65, 3.38, -0.48], "O153": [-3.11, -2.96, 0.9], "Ga110": [0.93, 2.89, -3.32], "Si185": [-4.07, -2.07, 1.88], "Ga150": [-3.81, -3.5, -0.72]}}, {"charge": "−1", "net_spin_moment_mu_B": 1, "atoms": [{"atom": "Cl267", "bonds_angstrom": {"Ga136": 2.258, "Ga137": 2.654}, "bond_angles_degrees": [76.7], "iao_charge": -0.17}, {"atom": "Ga138", "bonds_angstrom": {"N125": 1.985, "N124": 1.99, "N122": 2.002}, "bond_angles_degrees": [103.2, 105.2, 109.6], "iao_charge": 0.58, "iao_charge_in_the_clean_stack": 0.66}, {"atom": "Ga136", "bonds_angstrom": {"N129": 1.93, "N121": 1.954, "N122": 1.958, "Cl267": 2.258}, "bond_angles_degrees": [84.5, 100.4, 106.9, 109.8, 116.5, 138.1], "iao_charge": 0.83, "iao_charge_in_the_clean_stack": 0.96}, {"atom": "O153", "bonds_angstrom": {"Si185": 1.621, "Ga150": 1.828}, "bond_angles_degrees": [119.3], "iao_charge": -0.87, "iao_charge_in_the_clean_stack": -0.81}], "new_bonds_angstrom": {"Ga136–Cl267": 2.26, "Ga137–Cl267": 2.65}, "broken_bonds_angstrom": {"Ga136–O153": 2.94}, "largest_move_of_a_host_atom_angstrom": {"within 5 Å": 0.66, "beyond": 0.47}, "hirshfeld_spins": {"Ga138": 0.51, "N125": 0.08}, "hyperfine_couplings_MHz": [{"atom": "Ga138", "isotope": "Ga-69", "isotropic": 3517.9, "principal_values": [3416.8, 3419.9, 3717.0]}, {"atom": "N125", "isotope": "N-14", "isotropic": 41.0, "principal_values": [36.9, 37.1, 48.8]}, {"atom": "N122", "isotope": "N-14", "isotropic": 31.4, "principal_values": [28.6, 28.7, 36.8]}, {"atom": "N124", "isotope": "N-14", "isotropic": 28.2, "principal_values": [25.6, 25.6, 33.3]}], "localised_orbitals": [{"eV": 2.88, "spin": "up", "filling": 1.0, "share_on_the_near_atoms": 0.85, "largest_shares": {"Ga138": 0.49, "N125": 0.09}}, {"eV": 5.03, "spin": "down", "filling": 0.0, "share_on_the_near_atoms": 0.48, "largest_shares": {"Ga138": 0.25, "Ga144": 0.11, "N125": 0.05}}], "included_correction_for_periodic_images_eV": 0.13}, {"charge": "−2", "net_spin_moment_mu_B": 0, "atoms": [{"atom": "Cl267", "bonds_angstrom": {"Ga136": 2.227}, "iao_charge": -0.21}, {"atom": "Ga138", "bonds_angstrom": {"N125": 2.148, "N122": 2.174, "N124": 2.189}, "bond_angles_degrees": [92.7, 95.9, 100.0], "iao_charge": 0.28, "iao_charge_in_the_clean_stack": 0.66}, {"atom": "Ga136", "bonds_angstrom": {"N122": 1.925, "N129": 1.948, "N121": 1.967, "Cl267": 2.227}, "bond_angles_degrees": [85.8, 106.4, 107.2, 108.6, 116.8, 131.4], "iao_charge": 0.81, "iao_charge_in_the_clean_stack": 0.96}, {"atom": "O153", "bonds_angstrom": {"Si185": 1.615, "Ga150": 1.819}, "bond_angles_degrees": [120.5], "iao_charge": -0.87, "iao_charge_in_the_clean_stack": -0.81}], "new_bonds_angstrom": {"Ga136–Cl267": 2.23}, "broken_bonds_angstrom": {"Ga136–O153": 3.07}, "largest_move_of_a_host_atom_angstrom": {"within 5 Å": 0.78, "beyond": 0.55}, "localised_orbitals": [{"eV": 0.47, "spin": "both", "filling": 1.0, "share_on_the_near_atoms": 0.61, "largest_shares": {"Cl267": 0.3, "N121": 0.15}}, {"eV": 3.69, "spin": "both", "filling": 1.0, "share_on_the_near_atoms": 0.81, "largest_shares": {"Ga138": 0.47, "N125": 0.09}}], "included_correction_for_periodic_images_eV": 0.49}], "charges_tried_and_not_held_with_the_passivant": {"r²SCAN": {"+4": "a hole lay in the stack's own filled states, wholly or in part", "+3": "a hole lay in the stack's own filled states, wholly or in part"}}, "run_times": ["r²SCAN relaxation in our DFT code, 32 runs (265 to 266 atoms): 59 to 1,459 s each on 16 vCPUs (AMD EPYC, AMD EPYC 9755, Intel Xeon, Intel Xeon 6975P-C).", "search of the defect's forms with the learned potential PET-MAD, 3 runs (265 to 266 atoms): 291 to 498 s each on 16 vCPUs (AMD EPYC, Intel Xeon).", "r²SCAN single point with a search for lower states in our DFT code, 9 runs (265 to 266 atoms): 198 to 1,097 s each on 16 vCPUs (AMD EPYC, Intel Xeon).", "r²SCAN rough single points on the proposed forms in our DFT code, 5 runs (265 to 266 atoms): 51 to 432 s each on 16 vCPUs (AMD EPYC, Intel Xeon, Intel Xeon 6975P-C).", "HSE06 relaxation in our DFT code, 4 runs (266 atoms): 371 to 1,740 s each on 16 vCPUs (AMD EPYC, Intel Xeon).", "HSE06 single point with a search for lower states in our DFT code, 3 runs (265 to 266 atoms): 40 to 47 s each on one H200.", "HSE06 relaxation in our DFT code, 3 runs (265 atoms): 16 to 23 s each on one H200.", "HSE06 single point with a search for lower states in our DFT code, 4 runs (265 to 266 atoms): 41 to 49 s each on one H100.", "HISS single point with a search for lower states in our DFT code, 6 runs (265 to 266 atoms): 56 to 64 s each on one H100.", "HISS single point with a search for lower states in our DFT code, 3 runs (265 to 266 atoms): 71 to 97 s each on one H200.", "TASK single point with a search for lower states in our DFT code, 7 runs (265 to 266 atoms): 142 to 886 s each on 16 vCPUs (AMD EPYC, AMD EPYC 9755, Intel Xeon).", "relaxations with a learned potential, and not DFT, 9 runs (266 atoms): 8 to 18 s each on one shared H100.", "HSE06 relaxation in our DFT code, 2 runs (266 atoms): 490 to 731 s each on 32 vCPUs (AMD EPYC).", "HSE06 single point with a search for lower states in our DFT code, 2 runs (266 atoms): 1,189 to 1,238 s each on 32 vCPUs (AMD EPYC 9755).", "TASK single point with a search for lower states in our DFT code, 2 runs (266 atoms): 13 to 14 s each on one H100."]}